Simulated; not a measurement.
{"formula": "Sn5Se7", "space_group": "C2/m", "property": "phonon spectrum", "method": {"name": "harmonic phonons by finite displacements in r²SCAN+rVV10", "program": "The DFT code for the forces and phonopy 4.13 for the interpolation, with our own scripts for the force constants and sums", "known_error": "In our tests on crystals that r²SCAN makes metals without moments, the entropy at 298 K was typically 2% from the measured one and at worst 13% too low (13 crystals), the highest optical frequency at Γ, without any longitudinal shift, typically 4% and at worst 14% (14), and the zone's boundary wasn't tested."}, "notes": ["The force constants are from frozen waves at 6 distinct wavevectors, on a superlattice that is at least 8 Å across. The softest waves were calculated again with more k-points.", "The electrons are smeared by 0.15 eV, which weakens any anomaly that comes from the Fermi surface.", "On a superlattice under 10 Å across the displacements may be off by 5% or more, since it has few of the long waves on which they rest.", "The sums over the modes are given whether or not the crystal survives to each temperature, and leave out anharmonicity, thermal expansion and the electrons' part.", "The k-points can move a metal's low modes far: in our tests a denser mesh raised one by half in one metal, and made a large imaginary one real in another.", "An instability that the Fermi surface causes between the calculated wavevectors could be missed, as could a weak one to a uniform strain.", "The Debye temperature is that of a Debye spectrum with the same mean frequency, and can lie far from the usual one, which rests on the sound waves.", "The dispersion's lines are in the reciprocal axes of the conventional cell, and run from Γ up to the wave that doubles the primitive cell. A point with * is interpolated, which is least sure for the lowest branches, and can make a real mode imaginary. On a superlattice under 10 Å across, a low mode with * can be off by half or more, as one was in our test of HfVGe.", "Wavevectors q are in the reciprocal axes of the conventional cell.", "The values leave out spin–orbit coupling."], "caution": "Some of these results are doubtful; see the notes after them.", "values": {"has_imaginary_modes": false, "highest_frequency_cm-1": 203, "optical_frequencies_at_gamma_cm-1": [29, 33, 44, 45, 46, 46, 63, 63, 67, 74, 77, 89, 116, 117, 117, 122, 130, 131, 135, 135, 137, 138, 141, 142, 148, 150, 156, 165, 172, 180, 185, 192, 194], "frequencies_at_zone_boundary_cm-1": {"q = (1, 0, 0)": [17, 25, 34, 40, 42, 46, 47, 49, 56, 57, 59, 68, 79, 84, 89, 98, 113, 117, 130, 130, 131, 132, 136, 140, 142, 144, 146, 147, 150, 152, 159, 174, 183, 189, 200, 202], "q = (0, 0, 1/2)": [20, 20, 22, 24, 32, 33, 46, 47, 52, 62, 64, 70, 72, 74, 85, 107, 116, 122, 123, 131, 132, 133, 136, 137, 138, 143, 145, 146, 148, 157, 166, 173, 180, 189, 189, 192], "q = (1, 0, 1/2)": [22, 29, 33, 39, 40, 44, 46, 56, 57, 59, 61, 64, 78, 82, 89, 102, 113, 116, 130, 130, 131, 131, 134, 140, 143, 146, 147, 150, 150, 151, 160, 170, 186, 190, 199, 203], "q = (1/2, 1/2, 0)": [37, 45, 53, 57, 59, 60, 63, 65, 69, 77, 85, 87, 98, 102, 108, 117, 117, 122, 125, 132, 134, 137, 138, 144, 145, 147, 150, 152, 154, 157, 158, 162, 176, 178, 181, 190], "q = (1/2, 1/2, 1/2)": [39, 43, 50, 57, 59, 61, 63, 64, 71, 76, 85, 89, 98, 104, 112, 113, 117, 122, 126, 131, 132, 137, 138, 145, 146, 147, 148, 153, 155, 156, 159, 160, 176, 179, 184, 188]}, "dispersion_cm-1": {"(ζ, 0, 0)": {"ζ = 0": [0, 0, 0, 29, 33, 44, 45, 46, 46, 63, 63, 67, 74, 77, 89, 116, 117, 117, 123, 130, 131, 135, 135, 137, 138, 141, 142, 148, 150, 156, 165, 172, 179, 185, 192, 194], "ζ = 1/2*": [17, 25, 25, 27, 36, 37, 43, 46, 56, 61, 63, 71, 75, 79, 89, 109, 114, 117, 123, 129, 131, 134, 135, 140, 142, 145, 145, 148, 149, 151, 164, 172, 181, 187, 195, 198], "ζ = 1": [17, 25, 34, 40, 42, 46, 47, 49, 56, 57, 59, 68, 79, 84, 89, 98, 113, 117, 130, 130, 131, 132, 136, 140, 142, 144, 146, 147, 150, 152, 159, 174, 183, 189, 200, 202]}, "(0, ζ, 0)": {"ζ = 0": [0, 0, 0, 29, 33, 44, 45, 46, 46, 63, 63, 67, 74, 77, 89, 116, 117, 117, 123, 130, 131, 135, 135, 137, 138, 141, 142, 148, 150, 156, 165, 172, 179, 185, 192, 194], "ζ = 1/2*": [36, 46, 51, 59, 60, 62, 62, 64, 73, 77, 79, 84, 99, 108, 110, 113, 122, 124, 125, 127, 132, 138, 140, 140, 146, 148, 150, 152, 154, 156, 160, 162, 176, 178, 182, 189], "ζ = 1": [17, 25, 34, 40, 42, 46, 47, 49, 56, 57, 59, 68, 79, 84, 89, 98, 113, 117, 130, 130, 131, 132, 136, 140, 142, 144, 146, 147, 150, 152, 159, 174, 183, 189, 200, 202]}, "(0, 0, ζ)": {"ζ = 0": [0, 0, 0, 29, 33, 44, 45, 46, 46, 63, 63, 67, 74, 77, 89, 116, 117, 117, 123, 130, 131, 135, 135, 137, 138, 141, 142, 148, 150, 156, 165, 172, 179, 185, 192, 194], "ζ = 1/4*": [11, 11, 18, 28, 30, 41, 45, 46, 48, 63, 64, 68, 74, 74, 87, 110, 116, 122, 122, 130, 131, 134, 136, 138, 138, 142, 143, 148, 149, 157, 165, 172, 180, 185, 192, 193], "ζ = 1/2": [20, 20, 22, 24, 32, 33, 46, 47, 52, 62, 64, 70, 72, 74, 85, 107, 116, 122, 123, 131, 132, 133, 136, 137, 138, 143, 145, 146, 148, 157, 166, 173, 180, 189, 189, 192]}}, "density_of_states": {"bin_width_cm-1": 20, "percent_of_modes": [2, 6, 11, 13, 7, 8, 17, 20, 8, 7, 0]}, "mean_frequency_cm-1": 112, "mean_frequency_by_element_cm-1": {"Sn": 99, "Se": 122}, "debye_temperature_of_the_mean_frequency_K": 215, "widest_gap_cm-1": 0, "zero_point_energy_meV_per_atom": 20.9, "vibrational_free_energy_meV_per_atom": {"50 K": 19, "100 K": 12, "200 K": -16, "298 K": -56, "600 K": -223, "1000 K": -505}, "vibrational_entropy_J_per_K_mol_atoms": {"50 K": 7.9, "100 K": 19.1, "200 K": 34.3, "298 K": 43.8, "600 K": 61.0, "1000 K": 73.7}, "isochoric_heat_capacity_J_per_K_mol_atoms": {"50 K": 11.9, "100 K": 19.7, "200 K": 23.4, "298 K": 24.2, "600 K": 24.8, "1000 K": 24.9}, "isochoric_specific_heat_at_298_K_J_per_g_K": 0.254, "mean_on_site_force_constant_N_per_m": {"Sn": 87, "Se": 77}, "rms_displacement_along_one_axis_at_298_K_Å": {"Sn": 0.151, "Se": 0.138}, "rms_displacement_along_one_axis_at_0_K_Å": {"Sn": 0.046, "Se": 0.048}, "rms_displacement_by_axis_at_298_K_Å": {"Sn": {"a": 0.169, "b": 0.123, "c": 0.152}, "Se": {"a": 0.16, "b": 0.11, "c": 0.145}}}, "structure": {"cell": {"a": 13.222, "b": 4.012, "c": 12.471, "beta": 104.15}, "sites": [["Sn", "2a", 0, 0, 0], ["Sn", "4i", 0.1245, 0, 0.4388], ["Sn", "4i", 0.3349, 0, 0.1815], ["Se", "2d", 0, 0.5, 0.5], ["Se", "4i", 0.0131, 0, 0.7879], ["Se", "4i", 0.2697, 0, 0.6378], ["Se", "4i", 0.3523, 0, 0.9609]], "relaxed_in": "r²SCAN+rVV10", "starting_structure": "a calculated one from the Alexandria database"}, "ground_state": {"method": "r²SCAN+rVV10", "program": "dft", "energy_above_hull_meV_per_atom": 28, "magnetic_order": "none"}, "notes_on_the_results": {"notes": ["The zone's boundary is listed only where a wave doubles the cell. The softest mode there has 53% of its kinetic energy on Se and 47% on Sn. Se moves furthest.", "The spectrum has no gap wider than 6 cm⁻¹.", "It's calculated as a metal, without LO–TO splitting, so if the real crystal has a gap, the top of each band of modes may be too low."]}, "run_times": {"this_property": ["r²SCAN+rVV10 single point, 149 runs: from 31 s (12 atoms, 256 k-points) to 3.5 min (24 atoms, 256 k-points) on 16 vCPUs (AMD EPYC), summing to 4.3 h.", "phonopy, phonon spectrum and thermal properties from given force constants (12 atoms): 2 s on 4 vCPUs (AMD EPYC).", "phonopy, phonon density of states from given force constants (12 atoms): 2 s on 4 vCPUs (AMD EPYC).", "phonopy, phonon dispersion from given force constants (12 atoms): 2 s on 4 vCPUs (AMD EPYC).", "Together these used 69 vCPU-hours."]}}